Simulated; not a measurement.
{"material": "amorphous Hf₉₁Sc₉ oxynitride with 44% N", "family": "amorphous high-κ oxides", "design": {"base": "Hf", "second": "Sc", "second_percent": 9, "third": null, "third_percent": 0, "fourth": null, "fourth_percent": 0, "nitrogen": 44}, "nominal_atomic_percent": {"Hf": 34.97, "N": 27.09, "O": 34.48, "Sc": 3.46}, "method": "One cell of this glass, which learned potentials quenched from the melt and DFT then relaxed. One cell's values scatter about the glass's. Springs kept the hot anions from pairing. So fast a quench leaves more disorder than a real glass has, and the composition may really crystallise or unmix. VASP then calculated the cells in r²SCAN+rVV10 at one k-point, without spin. A cell counts as relaxed if no force is over 0.15 eV/Å. A learned potential proposes how the ions follow a strain or a field, and directions in which it slides are pinned. That can leave one cell's modulus a fifth too high. The moduli are Voigt's averages, an upper bound. Neighbours are counted within 1.32 times the cation's usual distance to its three nearest anions, and their means are over the cations. The mean bond length averages each kind of bond's median. The formation energy is from the elements' crystals and molecules, whose runs had their own cutoff and k-meshes, with no correction. The electrons' responses are plain r²SCAN's. The spectrum is of independent electrons on a finer mesh, with the empty bands raised by HSE06's shift. Tauc's line is fitted where α is 30,000 to 200,000 per cm, and no gap is given where it ends well below the cells' lowest transitions. The index is at 633 nm, from ε∞ in a finite field, with that spectrum's dispersion.", "check_against_measurements": {"summary": "Against measurements on dense films and bulk glasses of oxides and oxynitrides, this method's mean error, and its root-mean-square error in a change, were: density 1% low and 5% (45 cases); Young's modulus 18% low and 21% (29 cases); index 1% high and 3% (34 cases); dielectric constant κ 3% low and 37% (76 cases); Tauc gap 13% low and 23% (31 cases, and 1 with no value). Over amorphous materials of all sorts, they were 1% high and 2% for 50 bond lengths, and 1% high and 13% for 53 coordination numbers. No formation energy or thermal conductivity was compared.", "properties": {"density": {"bar": "met", "least_change_taken_as_resolved": "12%"}, "Young's modulus": {"bar": "missed, with an error in a change of 21% (23% among films), against a bar of 11% and 64% for predicting no change", "least_change_taken_as_resolved": "26%"}, "refractive index": {"bar": "missed, with an error in a change of 4.1% among films, against a bar of 3.5% and 19% for predicting no change", "least_change_taken_as_resolved": "7%"}, "dielectric constant κ": {"bar": "missed, with an error in a change of 37% (45% among films), against a bar of 15% and 90% for predicting no change", "least_change_taken_as_resolved": "57%"}, "Tauc gap": {"bar": "missed, with an error in a change of 23%, against a bar of 9% and 39% for predicting no change", "least_change_taken_as_resolved": "26%"}, "mean bond length": {"bar": "missed, with an error in a change of 2.7% among films, against a bar of 2% and 22% for predicting no change", "least_change_taken_as_resolved": "4%"}, "mean coordination number": {"bar": "missed, with an error in a change of 13% (15% among films), against a bar of 10% and 69% for predicting no change", "least_change_taken_as_resolved": "17%"}}}, "atoms_in_the_cell": {"Hf": 36, "N": 28, "O": 36, "Sc": 4}, "density_g_per_cm3": 9.635, "youngs_modulus_gpa": 187.274, "mean_coordination": 5.975, "mean_bond_length_angstrom": 2.143, "formation_energy_ev_per_atom": -2.85, "static_dielectric_constant": 24.206, "refractive_index": 2.454, "tauc_gap_ev": 3.494, "bulk_modulus_gpa": 169.771, "shear_modulus_gpa": 71.144, "electronic_dielectric_constant": 5.669, "hse06_gap_between_levels_at_gamma_ev": 3.459, "failures": [], "structure_from_the_learned_potential": {"cubic_cell_side_angstrom": 10.936, "positions_angstrom": {"Hf": [[1.855, 0.829, 0.385], [8.182, 6.416, 8.742], [4.505, 3.891, 0.72], [10.674, 8.851, 8.507], [6.658, 6.584, 0.816], [0.226, 5.479, 8.051], [9.118, 7.742, 3.226], [7.679, 1.858, 0.588], [10.767, 1.229, 2.668], [4.966, 0.648, 9.943], [2.322, 10.546, 8.485], [5.278, 1.07, 6.549], [5.333, 8.987, 8.277], [0.348, 10.285, 5.803], [7.443, 9.396, 10.579], [0.141, 2.517, 6.763], [1.801, 3.686, 2.254], [2.825, 8.127, 5.969], [5.972, 6.406, 6.182], [1.247, 8.69, 3.194], [7.962, 10.678, 2.658], [8.382, 0.535, 8.034], [3.914, 3.771, 5.531], [8.85, 5.011, 5.679], [8.547, 8.464, 6.176], [7.906, 1.91, 5.028], [2.667, 0.747, 4.223], [1.304, 6.542, 0.501], [5.153, 1.127, 2.116], [5.584, 8.986, 3.694], [6.079, 4.033, 8.55], [1.135, 5.674, 4.947], [2.413, 3.216, 9.201], [10.588, 9.444, 0.538], [9.474, 4.586, 2.502], [6.152, 3.81, 3.43]], "N": [[0.433, 3.268, 8.674], [9.782, 7.161, 7.518], [3.917, 9.684, 9.569], [0.958, 10.384, 9.996], [10.765, 4.532, 6.252], [1.365, 9.066, 7.28], [7.024, 1.682, 2.796], [9.11, 2.099, 6.721], [1.848, 6.377, 6.755], [2.164, 9.815, 4.752], [0.833, 10.413, 1.931], [5.318, 7.799, 2.11], [10.449, 8.759, 4.502], [2.372, 4.252, 4.209], [2.326, 7.176, 4.104], [5.878, 2.611, 5.31], [7.028, 7.895, 7.437], [5.174, 5.237, 4.565], [3.061, 1.337, 9.375], [9.559, 10.02, 7.112], [7.446, 5.013, 7.248], [4.342, 2.915, 2.629], [5.708, 2.281, 0.146], [5.764, 5.051, 1.766], [6.518, 10.676, 0.981], [8.241, 3.864, 4.11], [7.577, 9.144, 4.061], [6.628, 10.541, 8.985]], "O": [[2.752, 3.78, 7.29], [2.585, 3.031, 0.371], [5.609, 2.044, 8.264], [8.58, 1.921, 9.667], [4.297, 7.376, 7.46], [1.989, 1.63, 2.518], [4.306, 10.182, 6.924], [9.26, 0.594, 1.314], [4.853, 7.917, 5.125], [9.229, 0.686, 3.985], [7.944, 6.744, 5.054], [5.772, 8.079, 10.377], [0.687, 1.162, 4.739], [10.865, 3.224, 3.109], [1.781, 5.621, 9.572], [4.602, 10.813, 3.665], [1.113, 0.792, 7.211], [3.457, 1.715, 5.733], [10.186, 5.936, 3.959], [0.19, 7.789, 10.235], [9.654, 5.158, 9.434], [0.298, 4.947, 1.277], [0.26, 2.095, 0.674], [2.915, 5.35, 1.47], [8.681, 3.534, 0.957], [2.47, 8.038, 1.217], [7.135, 0.335, 6.29], [3.788, 0.103, 0.883], [8.174, 7.467, 10.462], [8.722, 9.045, 1.56], [10.876, 7.697, 1.873], [4.216, 4.385, 9.562], [8.289, 6.254, 2.034], [4.909, 4.905, 7.141], [9.258, 9.932, 9.809], [6.722, 5.318, 9.956]], "Sc": [[3.282, 5.78, 8.098], [10.084, 3.285, 10.267], [4.043, 6.202, 3.042], [4.164, 8.928, 0.559]]}}, "structure_relaxed_by_dft": {"cubic_cell_side_angstrom": 10.929, "positions_angstrom": {"Hf": [[1.864, 0.841, 0.392], [8.173, 6.404, 8.732], [4.494, 3.91, 0.718], [10.648, 8.828, 8.48], [6.657, 6.574, 0.806], [0.231, 5.488, 8.062], [9.102, 7.724, 3.216], [7.692, 1.857, 0.571], [10.757, 1.233, 2.663], [4.97, 0.665, 9.954], [2.303, 10.535, 8.484], [5.278, 1.03, 6.528], [5.342, 8.962, 8.281], [0.335, 10.297, 5.79], [7.449, 9.387, 10.578], [0.172, 2.532, 6.75], [1.813, 3.681, 2.264], [2.847, 8.154, 5.971], [5.96, 6.379, 6.177], [1.247, 8.681, 3.191], [7.972, 10.667, 2.649], [8.396, 0.517, 8.029], [3.91, 3.749, 5.542], [8.858, 5.031, 5.678], [8.481, 8.502, 6.136], [7.914, 1.9, 5.025], [2.669, 0.763, 4.209], [1.286, 6.531, 0.508], [5.155, 1.154, 2.133], [5.565, 8.992, 3.684], [6.074, 4.003, 8.53], [1.136, 5.68, 4.953], [2.429, 3.218, 9.2], [10.594, 9.431, 0.517], [9.479, 4.584, 2.503], [6.166, 3.837, 3.436]], "N": [[0.445, 3.277, 8.673], [9.778, 7.136, 7.497], [3.919, 9.686, 9.556], [0.954, 10.357, 10.0], [10.766, 4.55, 6.266], [1.353, 9.071, 7.26], [7.033, 1.674, 2.83], [9.135, 2.066, 6.717], [1.872, 6.392, 6.759], [2.149, 9.82, 4.733], [0.816, 10.407, 1.916], [5.306, 7.807, 2.093], [10.435, 8.747, 4.48], [2.349, 4.23, 4.236], [2.343, 7.173, 4.1], [5.879, 2.584, 5.321], [7.031, 7.871, 7.442], [5.153, 5.227, 4.572], [3.046, 1.322, 9.403], [9.558, 9.995, 7.092], [7.437, 5.003, 7.242], [4.31, 2.923, 2.634], [5.713, 2.3, 0.161], [5.742, 5.07, 1.785], [6.509, 10.676, 0.98], [8.238, 3.862, 4.125], [7.56, 9.129, 4.049], [6.622, 10.545, 8.975]], "O": [[2.731, 3.773, 7.279], [2.585, 3.03, 0.376], [5.556, 2.026, 8.255], [8.568, 1.937, 9.649], [4.321, 7.362, 7.445], [1.974, 1.623, 2.501], [4.303, 10.112, 6.879], [9.263, 0.595, 1.308], [4.862, 7.878, 5.088], [9.239, 0.655, 3.989], [7.919, 6.751, 5.046], [5.775, 8.088, 10.365], [0.702, 1.184, 4.746], [10.86, 3.216, 3.115], [1.791, 5.603, 9.579], [4.587, 10.814, 3.67], [1.113, 0.804, 7.22], [3.463, 1.693, 5.739], [10.167, 5.924, 3.975], [0.187, 7.751, 10.204], [9.65, 5.161, 9.442], [0.287, 4.943, 1.29], [0.263, 2.102, 0.669], [2.905, 5.359, 1.477], [8.666, 3.525, 0.98], [2.445, 8.046, 1.204], [7.147, 0.311, 6.282], [3.799, 0.118, 0.891], [8.177, 7.459, 10.456], [8.707, 9.038, 1.546], [10.86, 7.689, 1.865], [4.219, 4.377, 9.557], [8.278, 6.229, 2.032], [4.894, 4.891, 7.138], [9.243, 9.947, 9.769], [6.696, 5.313, 9.939]], "Sc": [[3.286, 5.796, 8.113], [10.083, 3.294, 10.254], [4.059, 6.231, 3.05], [4.137, 8.939, 0.548]]}}, "run_times": ["melt and quench on the learned potential PET-MAD-S 1.6 (with VASP's single points, to correct its pressure), 6 runs (99 to 104 atoms): 7,464 to 16,432 s each on 4 vCPUs (AMD EPYC).", "r²SCAN+rVV10 relaxation in VASP, 6 runs (99 to 104 atoms): 815 to 1,812 s each on 16 vCPUs (AMD EPYC, Intel Xeon).", "r²SCAN response to a field in VASP, 4 runs (99 to 104 atoms): 2,470 to 3,361 s each on 16 vCPUs (AMD EPYC).", "r²SCAN+rVV10 force constants in VASP, 4 runs (99 to 104 atoms): 799 to 1,242 s each on 16 vCPUs (AMD EPYC).", "r²SCAN+rVV10 elastic constants in VASP, 6 runs (99 to 104 atoms): 1,157 to 3,549 s each on 16 vCPUs (AMD EPYC, Intel Xeon).", "HSE06 levels in VASP, 4 runs (99 to 104 atoms): 337 to 541 s each on 16 vCPUs (AMD EPYC).", "r²SCAN optical spectrum in VASP, 4 runs (99 to 104 atoms): 755 to 1,254 s each on 16 vCPUs (AMD EPYC, Intel Xeon)."]}